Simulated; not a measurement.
{"formula": "SeO2", "space_group": "P4_2/mbc", "property": "relaxed structure and ground state", "method": {"name": "optB88-vdW", "program": "VASP 6.6.1", "in_general": "The crystal is relaxed with density functional theory in VASP, a plane-wave PAW code, using optB88-vdW, a nonlocal van der Waals functional, with spin. DFT starts from a learned potential's guess (PET-MAD or PET-OMat) where that lies near the starting structure, and from the starting structure too where the guess goes far. A few collinear magnetic orders are tried wherever a moment survives, and the relaxation keeps the starting symmetry unless such an order lowers it. All this is at 0 K, for perfectly ordered crystals, without zero-point energy, spin–orbit coupling or a Hubbard U. VASP gives the energies, forces and stresses, and our own optimiser moves the atoms and the cell, with the stress corrected for the finite cutoff."}, "values": {"volume_Å3_per_atom": 14.94, "density_g_per_cm3": 4.11, "formation_energy_eV_per_atom": -0.78, "band_gap_eV": 3.27, "least_direct_gap_eV": 3.62, "magnetic_order": "none"}, "structure": {"cell": {"a": 8.345, "c": 5.15}, "sites": [["Se", "8h", 0.1314, 0.2104, 0], ["O", "8g", 0.368, 0.868, 0.25], ["O", "8h", 0.0637, 0.827, 0]], "relaxed_in": "optB88-vdW", "starting_structure": "a measured one from the Crystallography Open Database", "before_relaxation": {"space_group": "P4_2/mbc", "cell": {"a": 8.362, "c": 5.061}, "sites": [["Se", "8h", 0.1337, 0.2102, 0], ["O", "8g", 0.362, 0.862, 0.25], ["O", "8h", 0.0571, 0.8249, 0]]}}, "measured": ["Measured at 286 K: a = 8.362 Å and c = 5.061 Å (Ståhl et al., Zeitschrift für Kristallographie 202, 99, 1992; COD 9008418). The relaxed volume is 1.4% larger. In the measured cell, the relaxed fractional coordinates put every atom within 0.08 Å of its measured place."], "notes_on_the_results": {"notes": ["Relaxed SeO₂: space group P4_2/mbc, 24 atoms in the primitive cell, 14.94 Å³ per atom, 4.11 g/cm³", "Neighbours: Se has 3 O (1 at 1.66 and 2 at 1.84 Å) [SeO₃ trigonal pyramid]. O1 has 2 Se at 1.84 Å (120° apart). O2 has 1 Se at 1.66 Å.", "The strongest bonds, judged by their lengths, form chains, and the shortest contact between those is Se–O at 2.72 Å.", "Formation energy: −0.780 eV per atom, from trigonal Se (space group P3_121) and O₂ molecules.", "Magnetism: no moments survive from a start with parallel spins.", "Band gap (optB88-vdW): 3.27 eV, indirect, from Z to M. The least direct gap is 3.62 eV, at M."]}, "run_times": {"this_calculation": ["VASP, optB88-vdW single point (24 atoms, 16 k-points, spin-polarised, light settings): 84 s on 32 vCPUs (Intel Xeon).", "The learned potential PET-OMat, finite-difference Hessian to precondition DFT's relaxation, 2 runs (24 atoms): 10 s each on 4 vCPUs (AMD EPYC).", "VASP, optB88-vdW relaxation, 2 runs (24 atoms): 2.8 min (54 k-points, 3 steps) and 2.9 min (16 k-points, 5 steps) on 32 vCPUs (Intel Xeon).", "VASP, optB88-vdW single point with band energies (24 atoms, 24 k-points, bands at 46 k-points): 1.9 min on 32 vCPUs (Intel Xeon).", "Together these used 4.8 vCPU-hours."]}}